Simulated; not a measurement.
{"formula": "RbRhSeS", "space_group": "R3m", "property": "effective masses", "method": {"name": "r²SCAN without spin–orbit coupling or phonons, as the bare bands' conductivity masses, averaged over each edge's carriers at 300 K", "program": "The DFT code and BoltzTraP2 26.3.1", "known_error": "We have no test on the edges of a gap that may lie between d levels, whose masses depend strongly on the functional."}, "notes": ["A carrier's mass is the harmonic mean over directions.", "The distance to the next band is the least at one k-point, among the states within 0.1 eV of the edge.", "Coordinates of k are in the reciprocal axes of the conventional cell.", "The remaining notes are on the crystal's structure and ground state.", "The gap in r²SCAN is typically 20 to 30% too narrow, by our tests."], "caution": "Some of these results are doubtful; see the notes after them.", "structure": {"cell": {"a": 3.791, "c": 21.77}, "sites": [["Rb", "3a", 0, 0, 0], ["Rh", "3a", 0, 0, 0.491], ["Se", "3a", 0, 0, 0.2138], ["S", "3a", 0, 0, 0.7731]], "relaxed_in": "r²SCAN", "starting_structure": "a calculated one from the Open Quantum Materials Database"}, "values": {"electron_mass_mₑ": 0.4, "electron_masses_by_direction_mₑ": {"in the ab plane": 0.34, "along c": 0.66}, "electron_density_of_states_mass_mₑ": 1.4, "effective_density_of_conduction_states_at_300_K_per_cm3": 4.2e+19, "conduction_bottom_at": "near k = (0.25, 0, 0.77)", "distance_to_the_next_conduction_band_eV": 0.94, "hole_mass_mₑ": 1.3, "hole_masses_by_direction_mₑ": {"in the ab plane": 1.0, "along c": 2.2}, "hole_density_of_states_mass_mₑ": 5.1, "effective_density_of_valence_states_at_300_K_per_cm3": 2.9e+20, "valence_top_at": "near k = (0.14, 0.02, 1.33)", "distance_to_the_next_valence_band_eV": 0.35}, "ground_state": {"method": "r²SCAN", "program": "dft", "energy_above_hull_meV_per_atom": 7, "magnetic_order": "none"}, "notes_on_the_results": {"notes": ["HSE06 puts the valence top near k = (0.14, 0, 1), so the holes' masses may differ from these.", "The gap of these bands, 1.16 eV, is well under HSE06's with spin–orbit coupling, 1.94, but HSE06 can overstate the gaps of such compounds, so either may be the nearer."]}, "run_times": {"this_property": ["r²SCAN single point with band energies, 7 runs (4 atoms, 108 k-points): from 3 s (bands at 2 k-points) to 16 s (bands at 266 k-points) on 4 vCPUs (Intel Xeon), summing to 77 s.", "BoltzTraP2, band interpolation and Boltzmann transport (4 atoms, 3 bands, 644 irreducible k-points): 55 s on 4 vCPUs (AMD EPYC).", "Together these used 8.8 vCPU-minutes."]}}